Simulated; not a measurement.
{"formula": "C13H8CuN7S", "space_group": "P2_1/m", "property": "orbital make-up of the electronic states", "method": {"name": "r²SCAN+rVV10, with Löwdin's projections of the states", "program": "our DFT code", "known_error": "In our tests on 61 crystals, our DFT code and VASP agreed within 0.05 eV on a centre and 1 point on a share nine times in ten, but another choice of orbitals often changes a share by 10 to 60% of itself, and typically moves a centre by 0.1 eV, or by 0.3 for an early metal's d and 0.7 for a metal's p."}, "notes": ["Our DFT code projects the states on free atoms' orbitals, made orthogonal by Löwdin's method, and our own script averages over energy, so counts and shares are approximate.", "A shell's centre is the mean energy of the middle 80% of its filled states, over all its element's atoms, and its marks are the means around their 10% and 90% points. Its count includes its share of the bonds, so a formally empty shell has one too.", "What a shell has below the lowest energy that is counted, as in the 2s bands of N, O and F, is left out, so its count can be short.", "Energies are from the valence-band top, and states are counted down to −12 eV. A shell may have gaps between its marks, so its centre is a mean and needn't be a level. Weight in a distant band can pull a mark far out, and the centre too.", "The shares of the highest filled and the lowest empty state are means over any states that are degenerate with them. Those within 0.3 eV can differ, since a flatter band nearby can outweigh that state.", "The rest of the states lies in shells that aren't named, such as most elements' outer s, or in no orbital, as between the atoms. Most metals' empty p shells aren't projected on, so their neighbours' counts and shares take in part of that weight.", "The remaining notes are on the crystal's structure and ground state.", "r²SCAN+rVV10 puts Cu's and Ag's filled d levels too high, so such a compound's gap is typically 0.6 to 1.1 eV too narrow, and can close."], "values": {"filled_shells": {"Cu 3d": {"electrons_per_atom": 9.6, "centre_eV": -1.2, "lower_mark_eV": -3.8, "upper_mark_eV": -0.3}, "C 2p": {"electrons_per_atom": 2.4, "centre_eV": -6.1, "lower_mark_eV": -9.4, "upper_mark_eV": -2.8}, "N 2p": {"electrons_per_atom": 3.2, "centre_eV": -5.42, "lower_mark_eV": -9.4, "upper_mark_eV": -2.0}, "H 1s": {"electrons_per_atom": 0.6, "centre_eV": -7.0, "lower_mark_eV": -9.6, "upper_mark_eV": -4.7}, "S 3p": {"electrons_per_atom": 4.4, "centre_eV": -3.44, "lower_mark_eV": -7.2, "upper_mark_eV": -0.5}}, "shares_within_0.3_eV_of_the_valence_band_top_percent": {"Cu 3d": 59, "S 3p": 16, "N 2p": 14, "C 2p": 5, "H 1s": 1, "the rest": 5}, "shares_within_0.3_eV_of_the_conduction_band_bottom_percent": {"N 2p": 65, "C 2p": 29, "Cu 3d": 2, "the rest": 3}, "shares_of_the_highest_filled_state_percent": {"Cu 3d": 57, "S 3p": 25, "N 2p": 11, "C 2p": 2, "the rest": 4}, "shares_of_the_lowest_empty_state_percent": {"N 2p": 94, "C 2p": 2, "Cu 3d": 1, "the rest": 3}}, "structure": {"cell": {"a": 5.85, "b": 17.302, "c": 6.442, "beta": 105.61}, "sites": [["Cu", "2e", 0.0247, 0.25, 0.4538], ["C", "2e", 0.5755, 0.25, 0.6147], ["C", "4f", 0.0094, 0.038, 0.6731], ["C", "4f", 0.0179, 0.0801, 0.8719], ["C", "4f", 0.1751, 0.6512, 0.906], ["C", "4f", 0.189, 0.6111, 0.094], ["C", "4f", 0.2269, 0.1298, 0.2184], ["C", "4f", 0.2293, 0.0887, 0.0347], ["N", "2e", 0.7376, 0.25, 0.5397], ["N", "4f", 0.029, 0.1622, 0.2479], ["N", "4f", 0.2008, 0.534, 0.4771], ["N", "4f", 0.2107, 0.0047, 0.6534], ["H", "4f", 0.3324, 0.6767, 0.8758], ["H", "4f", 0.3579, 0.6039, 0.2126], ["H", "4f", 0.3879, 0.1372, 0.348], ["H", "4f", 0.3928, 0.0631, 0.02], ["S", "2e", 0.3566, 0.25, 0.7287]], "relaxed_in": "r²SCAN+rVV10", "starting_structure": "a measured one from the Crystallography Open Database"}, "ground_state": {"method": "r²SCAN+rVV10", "program": "our DFT code", "energy_above_hull_meV_per_atom": 315, "magnetic_order": "none"}, "notes_on_the_results": {"notes": ["The remaining notes are on the crystal's structure and ground state.", "Its volume ends 7% smaller and its cell's b ends 7% shorter than in the measured structure from which it began. The calculation leaves out thermal and zero-point expansion."]}, "run_times": {"this_property": ["Our DFT code, r²SCAN+rVV10 single point with density of states (60 atoms, 75 k-points, 360-point k-mesh for the density of states): 3.4 min on 16 vCPUs (AMD EPYC)."]}}